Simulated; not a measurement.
{"title": "Na dissolved in Ti₂N", "series": ["Guests in Ti₂N, between the sites", "Guests in Ti₂N, on the Ti site", "Na in conducting nitrides, between the sites", "Na in conducting nitrides, on a metal's site"], "method": "Plane-wave PAW DFT in our DFT code, in a neutral periodic cell of the ideal crystal, of fixed size, at 0 K, with no zero-point energy or spin–orbit coupling. The learned potential PET-MAD-S 1.6 proposed starting structures, and gives none of the values. r²SCAN relaxed them with quicker settings: a 2×2×2 k-mesh, a smearing of 0.2 eV, coarser grids, larger cores for a host's late metals, and plane waves that fade out around 390 eV. r²SCAN's energies are single points at those structures, on a 6×6×6 mesh (interpolated from a coarser one) with that cutoff at 510 eV and a search for lower electronic and magnetic states, and are extrapolated from a smearing of 0.1 eV to none. PBEsol, RPBE and optB86b-vdW gave single points on the coarse mesh, with spin only where r²SCAN has moments and with those structures stretched to each one's own lattice, and take r²SCAN's correction for the mesh.", "definitions": "A solution energy is that of putting one guest atom in the crystal, and is positive where that costs energy. The guest comes from body-centred cubic Na. A removed host atom goes to a reservoir at either of two limits. Each is where the host meets that pure element (hexagonal close-packed Ti; N₂ gas) or, if that comes first, where the other element's vacancies cost nothing. Each method has its own limits, which are named as in r²SCAN. These are outer bounds, which ignore antisites, the host's other compounds and any that the guest would form. A relaxation volume is by how much the defect would swell the crystal at a fixed shape (which the bulk modulus also assumes), from the cell's pressure. The strain energy is roughly what that swelling would take off the solution energy, and hasn't been taken off. A route's highest saddle includes the making of any vacancy, and so is its activation energy in equilibrium, along its easiest direction. Routes and sites that aren't listed aren't compared, and may be lower.", "known_errors": "These solution energies haven't been checked against measurements. Interstitials' barriers in compounds haven't been checked against measurements. In compounds, activation energies were on average 51% off the measured ones, and 9 of 10 were too high. That misses our mark for the values. In tests, a final mesh 1.6 times as dense moved 9 solution energies by 0.03 eV on average (0.9% of their size, and 0.06 eV at most). Cells of twice the size moved 15 solution energies by 0.05 eV on average (1.4% of their size, and 0.19 eV at most). VASP in our DFT code's place moved 9 solution energies by 0.01 eV on average (0.3% of their size, and 0.03 eV at most).", "host": {"name": "Ti₂N", "structure": "anti-rutile", "space_group": "P4_2/mnm (136)", "r²SCAN lattice constants, Å": [4.935, 4.935, 3.023], "r²SCAN bulk modulus, GPa": 217, "supercell": "96 sites, at least 11.57 Å from their images", "formation energy, eV per atom": {"r²SCAN": -1.47, "PBEsol": -1.47, "RPBE": -1.18, "optB86b-vdW": -1.45}, "r²SCAN chemical potentials, in eV from the pure elements'": {"Ti-rich": {"Ti": 0.0, "N": -4.4}, "N-rich": {"Ti": -2.2, "N": 0.0}}}, "sites": {"on the Ti site": {"solution energy, eV": {"against pure Ti": {"r²SCAN": 3.72, "PBEsol": 3.98, "RPBE": 3.66, "optB86b-vdW": 3.78}, "Ti-rich": {"r²SCAN": 3.72, "PBEsol": 3.98, "RPBE": 3.66, "optB86b-vdW": 3.78}, "N-rich": {"r²SCAN": 1.52, "PBEsol": 1.77, "RPBE": 1.88, "optB86b-vdW": 1.6}}, "agreement": "r²SCAN, PBEsol, RPBE and optB86b-vdW put its value against pure Ti from 3.66 to 3.98 eV, a spread of 9% of r²SCAN's value.", "in r²SCAN": {"guest's nearest atoms' distances, Å": {"N": [2.15, 2.2, 2.2]}, "guest's moment, μB": 0.0, "relaxation volume, Å³": 4.3, "those distances in the perfect crystal, Å": {"N": [2.07, 2.07, 2.07]}, "guest's distance from the site, Å": 0.05, "largest move of a host atom, Å": 0.12, "strain energy of the fixed cell, eV": 0.01, "atoms around the guest (x y z from it, Å)": "N -1.51 -1.52 0.00; N 1.09 1.08 1.57; N 1.09 1.08 -1.57; Ti 2.04 2.03 0.00; Ti -2.48 -0.48 1.49; Ti -2.48 -0.48 -1.49; Ti -0.47 -2.49 1.49; Ti -0.47 -2.49 -1.49; Ti -0.39 2.51 1.53; Ti -0.39 2.51 -1.54; Ti 2.52 -0.40 1.53; Ti 2.52 -0.40 -1.53; Ti 0.06 0.05 3.05; Ti 0.06 0.05 -3.06"}}, "added, as an interstitial": {"solution energy, eV": {"r²SCAN": 6.16, "PBEsol": 6.07, "RPBE": 6.17, "optB86b-vdW": 5.86}, "agreement": "r²SCAN, PBEsol, RPBE and optB86b-vdW put it from 5.86 to 6.17 eV, a spread of 5% of r²SCAN's value.", "in r²SCAN": {"form": "The guest lies off the sites, 1.93 Å from the nearest.", "guest's nearest atoms' distances, Å": {"Ti": [2.33, 2.34, 2.34, 2.34, 2.89, 2.89, 2.9, 2.9], "N": [2.53, 2.53, 2.53, 2.54]}, "guest's moment, μB": 0.0, "relaxation volume, Å³": 10.9, "atoms around the guest (x y z from it, Å)": "Ti 1.76 -1.27 0.86; Ti 1.27 1.76 -0.87; Ti -1.27 -1.76 -0.87; Ti -1.76 1.27 0.86; N -0.03 -2.43 0.72; N 2.43 -0.03 -0.73; N 0.03 2.43 0.72; N -2.43 0.03 -0.72; Ti -1.01 -1.48 2.27; Ti 1.01 1.48 2.27; Ti 1.48 -1.01 -2.28; Ti -1.48 1.01 -2.28; N 2.50 -0.01 2.28; N -2.51 0.01 2.28; N -0.01 -2.50 -2.29; N 0.01 2.51 -2.29", "strain energy of the fixed cell, eV": 0.07}}}, "compared": {"Ti-rich": {"lowest of these sites": {"r²SCAN": "Ti site", "PBEsol": "Ti site", "RPBE": "Ti site", "optB86b-vdW": "Ti site"}, "each route's highest saddle over the guest on its lowest site, eV": {"as an interstitial": {"r²SCAN": 2.51, "PBEsol": 2.18, "RPBE": 2.59, "optB86b-vdW": 2.16}, "by Ti vacancies": {"r²SCAN": 5.92, "PBEsol": 6.11, "RPBE": 5.37, "optB86b-vdW": 5.86}}, "lowest of these routes": {"r²SCAN": "as an interstitial", "PBEsol": "as an interstitial", "RPBE": "as an interstitial", "optB86b-vdW": "as an interstitial"}}, "N-rich": {"lowest of these sites": {"r²SCAN": "Ti site", "PBEsol": "Ti site", "RPBE": "Ti site", "optB86b-vdW": "Ti site"}, "each route's highest saddle over the guest on its lowest site, eV": {"as an interstitial": {"r²SCAN": 4.71, "PBEsol": 4.39, "RPBE": 4.36, "optB86b-vdW": 4.34}, "by Ti vacancies": {"r²SCAN": 3.71, "PBEsol": 3.9, "RPBE": 3.6, "optB86b-vdW": 3.69}}, "lowest of these routes": {"r²SCAN": "by Ti vacancies", "PBEsol": "by Ti vacancies", "RPBE": "by Ti vacancies", "optB86b-vdW": "by Ti vacancies"}}}, "run_times": ["r²SCAN relaxation of the perfect supercell, in our DFT code (96 atoms): 59 s on 16 vCPUs (AMD EPYC).", "r²SCAN single points at the full cutoff, on the fine mesh with a search for lower electronic states, and on the coarse mesh, in our DFT code, 5 runs (96 to 97 atoms): 494 to 1,628 s each on 16 vCPUs (AMD EPYC, Intel Xeon).", "single points in PBEsol, RPBE, optB86b-vdW, in our DFT code, 3 runs (96 to 97 atoms): 85 to 1,291 s each on 8 vCPUs (AMD EPYC, Intel Xeon).", "relaxations of a reference crystal or molecule in each functional, in our DFT code, 8 runs (2 to 6 atoms): 7 to 43 s each on 8 vCPUs (AMD EPYC).", "a search for single sites' forms with the learned potential PET-MAD-S 1.6, which only proposes structures (96 atoms): 62 s on 4 vCPUs (Intel Xeon).", "r²SCAN relaxations of one site, in our DFT code (96 atoms): 130 s on 8 vCPUs (Intel Xeon).", "a search for forms and paths with the learned potential PET-MAD-S 1.6, which only proposes structures (97 atoms): 624 s on 8 vCPUs (AMD EPYC).", "a stretch of the search for the lowest path, which is many r²SCAN relaxations and elastic bands, in our DFT code, 2 runs (97 atoms): 217 to 2,727 s each on 16 vCPUs (AMD EPYC, Intel Xeon)."]}